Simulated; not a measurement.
{"formula": "Pt2B", "space_group": "Fm-3m", "property": "optical response and colour of a metal", "method": {"name": "r²SCAN", "program": "dft", "known_error": "In our tests on 21 metals, its reflectance near 633 nm missed the measured one by 4 percentage points in the median, but by 19 to 28 in copper, TiN and AuAl₂, and in an earlier test by 38 in VN."}, "notes": ["The spectrum is that of independent particles, without local fields or spin–orbit coupling. The free electrons' damping isn't calculated, but taken as 0.1 eV. The transitions between bands are smeared by 0.1 eV, and their lifetimes, which would smooth peaks and dips, are left out.", "A reflectance is a flat surface's at normal incidence, and the colour is that of its mirror reflection in daylight. They and ε are means over polarisations. The film is free-standing and has that mean ε, and the sunlight is AM1.5G. The sphere is far smaller than the wavelength, and a value for a range is a mean over photon energy. The dip is the lowest clear local minimum from 390 to 750 nm, and its place is only rough.", "The lowest plasmon is taken as the first energy at which ε₁ rises through zero with an ε₂ under 2, or under 5 if that zero is sharp. The strongest peak of energy loss can lie far higher. Over 8 eV ε₁ often grazes zero, so the plasmon can be many eV wide, and another zero could have counted. Its energy hasn't been tested against measurement."], "caution": "The crystal's structure or ground state is in some doubt; see the notes after the results.", "structure": {"cell": {"a": 5.373}, "sites": [["Pt", "8c", 0.25, 0.25, 0.25], ["B", "4a", 0, 0, 0]], "relaxed_in": "r²SCAN", "starting_structure": "a calculated one from the Open Quantum Materials Database"}, "values": {"unscreened_plasma_energy_of_free_electrons_eV": 8.1, "lowest_plasmon_eV": 15.59, "interband_onset_eV": null, "reflectance_percent": {"450 nm": 58, "550 nm": 56, "633 nm": 54, "650 nm": 55}, "permittivity_at_633_nm": {"ε1": -2.4, "ε2": 18}, "dip_in_reflectance": {"wavelength_nm": 630, "reflectance_percent": 54}, "interband_ε2": {"0.5 eV": 13, "0.75 eV": 11, "1 eV": 12, "1.25 eV": 14, "1.5 eV": 14, "2 eV": 17, "3 eV": 13, "5 eV": 10}, "plasmonic_quality_−ε1/ε2_at_633_nm": 0.13, "colour_CIELAB": {"L*": 79, "a*": 0, "b*": -2, "C*": 2}, "sunlight_absorbed_by_an_opaque_piece_percent": 32, "daylight_through_a_10_nm_film_percent": 24, "absorption_of_a_small_sphere_in_water_um2_per_um3": {"400 to 700 nm": 16, "700 to 1350 nm": 5.5}, "mean_interband_ε2_from_800_to_2500_nm": 13}, "ground_state": {"method": "r²SCAN", "program": "dft", "energy_above_hull_meV_per_atom": 55, "magnetic_order": "none"}, "notes_on_the_results": {"notes": ["The mean ε₁ first rises through zero at 3.67 eV, but with an ε₂ of 5.2 that is too damped to count as a plasmon. The lowest zero that is sharp, or has little loss, is the plasmon at 15.59 eV.", "Up to 8 eV, the mean ε₂ of the transitions between bands has local peaks of 18 at 2.2 eV and 11 at 4.6 eV. It is already over 1 at 0.3 eV, the lowest energy that is looked at, so no onset is given. A clear window, in which it stays under 1 just above the plasmon, is looked for only where the plasmon lies under 5 eV.", "Between 0.5 and 5 eV, a small sphere of it in water absorbs with its most prominent peak at 3.53 eV, where its cross-section for each volume is 60 μm² per μm³ and ε is −2.0 + 5.8i. The sphere's plasmon needs ε₁ near −3.5 and a small ε₂.", "The remaining notes are on the crystal's structure and ground state.", "The crystal lies 55 meV per atom above another structure of this formula, one built by analogy with a form of Pd₂B, in space group Pnnm."]}, "run_times": {"this_property": ["r²SCAN single point with independent-particle optics (3 atoms, 12×12×12 k-mesh, 44 bands, k·p interpolation between the k-points): 25 s on 4 vCPUs (AMD EPYC)."]}}